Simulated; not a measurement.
{"step": "IrCl(CO)3* → Ir(CO)3* + Cl*", "covered_by": "C2H5*, 4 in the cell, or 3.9 a nm²", "face": "IrAl(110)", "about": "Part of a network of reactions for the thermal atomic layer deposition of IrAl on itself. The slab was cut from the crystal at rev-vdW-DF2's lattice (a = 3.006 Å), and is 6.5 Å thick, with its lowest 50% of atoms held and Al and Ir outermost. In rev-vdW-DF2 it had the lowest surface energy, by only 1 to 3%, of 8 endings of 5 low-index faces that aren't polar, each in its smallest cell, at chemical potentials midway between those of the film's equilibria with its two neighbouring solids. In rev-vdW-DF2's tests of this slab with Cl, CO and an adatom, a finer k-mesh than the energies' moved an energy of adsorption by up to 0.04 eV (2.2%), a wider cell (where the site was the same) by 0.02 eV (1.0%), and more held layers by 0.08 eV (4.1%), where the percentages are of those energies' mean size.", "method": "Plane-wave PAW DFT in our DFT code. rev-vdW-DF2 made the structures and vibrations, from starts that learned potentials proposed, and r²SCAN+rVV10, optB88-vdW and RPBE are single points on those structures. optB88-vdW is close kin to rev-vdW-DF2, so their agreement shows little. RPBE has no dispersion, so it binds large fragments too weakly, to the slab and to each other. A star marks what is adsorbed. Energies are electronic, with no zero-point energy unless they say so. PET-MAD ran with D3 dispersion. The slab is Al32Ir32, with its lowest 32 atoms held, in a cell of 1.02 nm² by 25 Å, with a dipole correction. Its k-mesh is 2×2 shifted for structures and 3×3 for energies, which are extrapolated from a Gaussian smearing of 0.2 eV. Each energy had a search for lower electronic states. rev-vdW-DF2's also tested for a magnet, and the other methods have spin only where it found one. In a bond or a structure the slab's atoms are marked (s) and the layer's (l), and z is from the slab's highest atom under the layer alone. Atoms count as bonded within 1.22 times the sum of their covalent radii plus 0.1 Å, and hollows of different stacking aren't told apart. Wavenumbers are with the slab held still, so by the reduced mass the stretch of a bond to one of its atoms is too low, by up to about half where that atom is much the lighter. The layer is held still too, so the stretch of a heavy atom's bond to one of its light atoms can be several times too low. The layer's copies are spectators, and whatever the equation names is added to them. Every structure has that same count, which stay whole on the slab but are arranged anew, and its energy is taken against the layer alone, as its own search arranged it, which needn't be the lowest way. What is added can squeeze the spectators into the rest of a small cell, which can cost more than on a wide face at this coverage. Only a metal atom that is added, bare or in a complex, may bond to spectators, and not if one of its ligands is their like. Any other bond to one counts as another species, and so as another step. Whether such a layer would form, or last at a process's temperature, isn't tested here. Each reactant and product is at its lowest found, in a cell of its own with the whole layer. But IrCl(CO)3* was sought by landing the free molecule, so a lower form may lie behind a barrier. A path may pass through such a form, and the values still count from the given one.", "the_layer_alone_in_rev-vdW-DF2": {"copies_by_their_bonds": {"C to 1 Ir": 4}}, "search": "The learned potential PET-MAD began 18 scans and 40 guesses with the bonds half made, tried tops in 80 further arrangements of the spectators, and refined the lowest. DFT tried 3 of its lowest paths, and a lower one may exist. Moves between sites, of the spectators too, are taken to be faster than the step.", "known_errors": ["Against 15 barriers of small molecules on Ru, Rh, Ir and NiAl, derived from measurements (three are those of functionals that match molecular beams, one of them RPBE), the mean absolute error was 0.41 eV (46% of the mean size) in rev-vdW-DF2, 0.50 (55%) in r²SCAN+rVV10, 0.35 (39%) in optB88-vdW and 0.16 (18%) in RPBE. On average rev-vdW-DF2 put the 7 from the gas 0.56 eV (77%) too low, the 5 splittings on the surface 0.29 eV (31%) too low and the 3 recombinations 0.28 eV (22%) too high. In rev-vdW-DF2, 29 differences between them of over 0.2 eV (0.87 on average) were 58% off, and 86% had the right sign. So rev-vdW-DF2 missed our pass mark (0.2 eV and 25%, with differences under 50% off and 85% right in sign). RPBE met it. Trends between faces are barely tested. No measured case had a halogen, a precursor or a large ligand, or was on Mo or a silicide.", "In all 26 whole reactions that were checked against tabulated enthalpies (of metal halides, carbonyls and RuO₄), all four methods put the way from the gaseous precursor to the film too far uphill, by a mean 1.6 to 1.9 eV a molecule (47% to 57% of the mean size). Their spread doesn't show this error, and how it's shared among the steps is unknown.", "That check is of clean faces. Among spectators only two values were checked, water's binding among O on Ru and CO's barrier to burning among O on Rh (with 0.44 of a layer, against the measured 0.5), and the mean absolute error was 0.18 eV (20% of the mean size) in rev-vdW-DF2, 0.33 (37%) in r²SCAN+rVV10, 0.18 (21%) in optB88-vdW and 0.27 (30%) in RPBE. These are too few for a pass.", "A lower arrangement may exist. A fragment that is no step's reactant has seldom had such a start.", "Of 161 random states and tops on covered faces, a search twice as long from another seed found one lower by over 0.1 eV for 29 (18%), by 1.12 eV at most, and only a higher one for 25. It found one for 1 of the 2 that had none.", "In 14 random cases with no spin in the narrower cells, VASP's r²SCAN+rVV10 gave the saddles' heights over their two ends within 0.008 eV of this program's on average (1.0% of their mean size), and 0.04 eV at worst."], "outcome": "The top is a saddle that was converged on DFT's forces, with a negative curvature along its mode. DFT relaxations from its two sides gave the structures before and after it. Those could stop at 0.05 eV/Å, so either may be a shelf and no true minimum.", "top_above_the_reactants_eV": {"covered": {"rev-vdW-DF2": 0.33, "r²SCAN+rVV10": 0.35, "optB88-vdW": 0.28, "RPBE": 0.22, "range": "0.13 eV, 44% of their mean size (0.07 eV without RPBE)"}}, "top_above_the_free_molecule_eV": {"covered": {"rev-vdW-DF2": -2.58, "r²SCAN+rVV10": -3.13, "optB88-vdW": -2.45, "RPBE": -0.02, "range": "3.11 eV, 152% of their mean size (0.68 eV without RPBE)", "signs": "too near zero to tell"}}, "rates": {"about": "By transition-state theory, at kT/h over the highest in free energy of the top and the two sides, with no tunnelling, diffusion or count of equivalent paths. Where two fragments meet, a constant is per site, and is to be multiplied by both coverages. The adsorbate's atoms vibrate harmonically on a rigid slab, with imaginary modes and those under 50 cm⁻¹ raised to that, which understates the entropy of what is loosely bound. They leave out the layer's own vibrations and the entropy of its arrangements. The products apart have no energy here, so no rise to them is counted.", "°C": [200, 300, 400], "forward": {"rev-vdW-DF2_zero_point_change_to_the_top_eV": -0.01, "rev-vdW-DF2_prefactor_over_the_top_at_300_°C_per_s": "2.4e+12", "log10_rate_constant_per_s": {"rev-vdW-DF2": [8.9, 9.5, 10.0], "r²SCAN+rVV10": [8.7, 9.4, 9.8], "optB88-vdW": [9.5, 10.0, 10.4], "RPBE": [10.0, 10.5, 10.8], "range": [1.3, 1.1, 1.0], "range_without_RPBE": [0.8, 0.6, 0.6]}}, "from_the_gas": {"about": "Of an ideal gas that is trapped at every collision, and then either leaves or takes this step, on 15 sites a nm². It assumes a free way to where the path begins, which may be a ready hole in the layer, so the real chance may be orders of magnitude lower.", "collisions_per_site_and_s_at_10_Pa": [4600.0, 4200.0, 3800.0], "log10_chance_per_collision_if_the_way_in_is_free": {"rev-vdW-DF2": [0.0, 0.0, 0.0], "r²SCAN+rVV10": [0.0, 0.0, 0.0], "optB88-vdW": [0.0, 0.0, 0.0], "RPBE": [-7.4, -7.3, -7.2], "range": [7.4, 7.3, 7.2], "range_without_RPBE": [0.0, 0.0, 0.0]}}}, "in_rev-vdW-DF2": {"apart": {"IrCl(CO)3*": "Ir to 1 Al and 2 Ir; C to 1 Ir (×2); Cl to 2 Al and 1 Ir"}, "along_the_path": {"before": {"eV_against_the_top_on_the_structures_mesh": -0.26, "parting_Ir1–Cl8_Å": 2.69, "bonded": "Ir to 1 Al and 2 Ir; C to 1 Ir (×2); Cl to 1 Ir"}, "top": {"eV_against_the_top_on_the_structures_mesh": 0.0, "parting_Ir1–Cl8_Å": 3.82, "bonded": "Ir to 1 Al and 2 Ir; C to 1 Ir (×2); Cl to 1 Ir"}, "after": {"eV_against_the_top_on_the_structures_mesh": -0.07, "parting_Ir1–Cl8_Å": 4.41, "bonded": "Ir to 1 Al and 2 Ir; C to 1 Ir (×2); Cl to 2 Al and 1 Ir"}}, "at_the_top": {"bonds_to_the_slab_Å": {"Ir1–Al(s)": [2.5], "Ir1–Ir(s)": [2.8, 2.83], "C2–Ir(s)": [2.03], "C4–Ir(s)": [2.04], "Cl8–Ir(s)": [2.41]}, "own_bonds_Å": {"Ir1–C2": 1.98, "C2–O3": 1.19, "Ir1–C4": 1.99, "C4–O5": 1.19, "Ir1–C6": 1.89, "C6–O7": 1.16}, "bader_charge_e": -1.35, "bader_charges_e": {"Ir1": -0.02, "C2": 0.76, "O3": -1.11, "C4": 0.77, "O5": -1.09, "C6": 0.92, "O7": -1.09, "Cl8": -0.48}, "work_function_eV": {"the_layer_alone": 4.53, "with_it": 5.33}, "wavenumbers_cm-1": "28 56 64 73 85 129 151 156 162 248 253 255 387 406 413 421 467 496 512 521 603 1725 1755 1993", "to_the_nearest_spectators_Å": ["O5–H(l) 2.18", "Cl8–H(l) 2.48", "Cl8–H(l) 2.66"], "structure_Å": "Ir1 0.00 0.00 2.12; C2 -1.94 -0.36 2.00; O3 -2.79 -0.23 2.83; C4 -0.23 1.97 2.05; O5 -0.57 2.72 2.92; C6 0.50 -0.48 3.87; O7 0.83 -0.80 4.93; Cl8 2.19 -3.12 2.30; Al(s) 1.04 -0.61 -0.07; Ir(s) 0.03 1.90 0.02; Ir(s) -1.73 -0.57 -0.01; Ir(s) 1.84 -3.04 -0.08; H(l) 0.54 4.51 2.37; H(l) 4.29 -1.81 2.19; H(l) 1.28 -5.62 2.38"}}, "notes": ["On the clean face's lowest proposed path DFT found no saddle, as it only falls towards the products, so there is no top to compare."], "doubts": ["The barrier to getting through the layer from the gas has no estimate here, and may be what limits this step.", "Some of these results are doubtful; see the notes after them."], "notes_on_the_results": {"doubts": ["In rev-vdW-DF2 4 of 5 starts of IrCl(CO)3* on the clean face didn't stay as they were. The lowest of those became Ir(CO)3* + Cl*, 0.40 eV below the given state, which may be short-lived.", "On PET-MAD 47 of 112 starts of IrCl(CO)3* on the clean face broke up, so it may split as it lands. Its state is only the lowest that stayed whole.", "On a rigid slab the saddle has no imaginary mode, so its lowest one is left out of the rates."]}, "run_times": ["a search for a fragment's layers with the learned potential PET-MAD (134 atoms): 3,719 s on 16 vCPUs (AMD EPYC).", "anneals by molecular dynamics, and relaxations with a learned potential, and not DFT (92 atoms): 114 s on one shared H100.", "relaxations with a learned potential, and not DFT (92 atoms): 2 s on one shared H100.", "rev-vdW-DF2 relaxation of a slab in our DFT code, 5 runs (92 atoms): 111 to 401 s each on 16 vCPUs (AMD EPYC, Intel Xeon).", "rev-vdW-DF2 single point on a slab in our DFT code, with a search for lower electronic states, 3 runs (92 to 100 atoms): 35 to 584 s each on 16 vCPUs (AMD EPYC, Intel Xeon).", "a search for a fragment's poses with the learned potential PET-MAD (72 atoms): 858 s on 16 vCPUs (AMD EPYC).", "a search for a step's saddles with the learned potential PET-MAD, 2 runs (72 to 100 atoms): 1,171 to 1,369 s each on 16 vCPUs (AMD EPYC, Intel Xeon).", "a search for a fragment's poses among spectators with the learned potential PET-MAD (100 atoms): 1,555 s on 16 vCPUs (Intel Xeon).", "rev-vdW-DF2 search for a saddle and its ends in our DFT code, with the learned potential PET-MAD choosing the steps (100 atoms): 644 s on 16 vCPUs (Intel Xeon).", "r²SCAN+rVV10 single point on a slab in our DFT code, with a search for lower electronic states, 2 runs (92 to 100 atoms): 132 to 168 s each on 16 vCPUs (AMD EPYC, Intel Xeon).", "optB88-vdW single point on a slab in our DFT code, with a search for lower electronic states, 2 runs (92 to 100 atoms): 63 to 85 s each on 16 vCPUs (AMD EPYC, Intel Xeon).", "RPBE single point on a slab in our DFT code, with a search for lower electronic states, 2 runs (92 to 100 atoms): 41 to 59 s each on 16 vCPUs (AMD EPYC, Intel Xeon).", "rev-vdW-DF2 force constants of an adsorbate by finite differences in our DFT code, 2 runs (100 atoms): 346 to 644 s each on 16 vCPUs (Intel Xeon)."]}